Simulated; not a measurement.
{"material": "amorphous Ge₃₉Se₅₃S₈", "nominal_atomic_percent": {"Ge": 39.0, "S": 8.0, "Se": 53.0}, "how_its_cells_were_made": "A learned potential (a NEP) cooled 6 melts of about 100 atoms (starting temperature 1200 K) at 0.7 K/ps, under 0.3 GPa, and another, PET-MAD, annealed them. VASP, in r²SCAN+rVV10 without spin, then relaxed each glass's atoms and volume at 0 K. The melts were cooled under a load, which was chosen to bring six trial glasses near their measured densities. So fast a quench leaves more disorder than a real glass has, and the composition may really crystallise or unmix.", "cell": "Number 3 of 6. One cell's values scatter about the glass's.", "atoms_in_the_cell": {"Ge": 39, "S": 8, "Se": 53}, "structure": {"method": "A learned potential's quench, last relaxed in r²SCAN+rVV10 by our DFT code.", "cubic_cell_side_angstrom": 14.15, "positions_angstrom": {"Ge": [[6.78, 3.9, 13.36], [2.5, 8.77, 0.57], [7.09, 10.98, 3.49], [4.41, 5.89, 3.92], [13.87, 8.26, 3.12], [12.03, 7.41, 10.56], [7.14, 5.37, 10.75], [13.3, 3.21, 8.86], [6.14, 9.19, 0.64], [10.63, 3.86, 6.6], [12.04, 13.79, 10.29], [10.64, 9.75, 3.44], [10.22, 10.56, 11.02], [6.07, 0.23, 8.92], [1.04, 5.79, 11.9], [2.46, 5.83, 6.64], [13.5, 11.03, 5.43], [5.83, 8.04, 7.8], [5.81, 5.53, 7.59], [4.13, 3.01, 5.93], [9.85, 2.63, 1.68], [2.9, 1.83, 1.69], [11.03, 6.02, 2.98], [13.24, 0.31, 6.9], [2.15, 12.64, 7.26], [9.63, 1.35, 8.5], [8.96, 7.96, 8.73], [13.29, 1.14, 0.94], [1.7, 0.13, 12.56], [1.31, 2.64, 13.03], [3.53, 9.51, 11.41], [3.31, 12.84, 9.43], [4.24, 12.08, 1.34], [11.06, 12.82, 13.21], [5.53, 12.13, 6.58], [1.11, 7.11, 9.68], [6.52, 2.17, 1.82], [1.45, 13.43, 3.88], [8.61, 6.82, 1.15]], "S": [[1.57, 3.63, 11.08], [10.68, 6.6, 8.94], [13.63, 8.71, 9.77], [8.6, 4.68, 12.31], [11.1, 0.7, 11.94], [13.35, 12.83, 4.16], [6.07, 9.1, 2.89], [8.04, 7.53, 6.8]], "Se": [[7.44, 4.22, 8.73], [3.58, 0.01, 0.21], [2.94, 3.74, 0.37], [0.09, 11.49, 7.68], [13.3, 3.2, 14.0], [10.98, 6.17, 0.66], [8.83, 11.95, 12.18], [12.94, 6.42, 4.27], [9.23, 11.47, 2.57], [2.18, 11.65, 11.04], [10.07, 4.06, 3.82], [7.31, 10.78, 5.87], [8.21, 8.74, 13.84], [7.91, 0.89, 10.16], [12.41, 9.66, 1.87], [6.66, 4.52, 1.51], [6.13, 4.58, 5.38], [5.6, 11.9, 9.04], [3.83, 7.57, 5.73], [6.09, 0.3, 6.52], [10.76, 13.42, 8.31], [10.83, 8.6, 12.2], [1.72, 0.55, 6.16], [4.5, 7.57, 0.09], [3.65, 4.43, 8.18], [1.3, 7.11, 1.8], [9.07, 1.92, 6.33], [12.45, 11.61, 11.2], [4.05, 0.92, 9.95], [2.58, 10.62, 2.12], [4.59, 1.77, 3.31], [5.69, 12.87, 3.1], [6.68, 1.55, 13.65], [8.24, 1.26, 3.06], [3.05, 8.39, 9.21], [11.33, 10.11, 5.7], [3.48, 11.26, 5.84], [0.8, 1.57, 2.85], [12.96, 2.79, 6.34], [9.35, 7.73, 3.58], [5.68, 11.32, 13.81], [7.15, 7.74, 10.36], [0.92, 9.38, 4.82], [5.14, 4.75, 11.87], [9.45, 10.27, 8.8], [11.32, 0.59, 2.0], [12.73, 5.41, 11.5], [1.38, 9.15, 12.71], [2.35, 4.46, 4.68], [14.1, 13.37, 14.0], [0.36, 6.28, 7.48], [14.03, 0.7, 9.47], [10.82, 3.13, 9.48]]}}, "density": {"method": "The volume that VASP's r²SCAN+rVV10 gave after the learned potential's quench.", "known_error": "It was about 4% under the measured density in 32 chalcogenide glasses and films.", "g_per_cm3": 4.26}, "thermal_conductivity": {"method": "Calculated by the harmonic theory of Allen and Feldman, in r²SCAN+rVV10 without spin, by our plane-wave PAW DFT code. That relaxed the cell's atoms again at its volume, to 0.003 eV/Å, and found its force constants by perturbation theory, at 300 eV and Γ. They were interpolated to 4×4×4 wavevectors, with the long-ranged forces of the Born charges. A mode's diffusivity sums its couplings to the others by the heat flux, and we gave that sum's delta function a Gaussian's standard deviation of 0.44 meV, which is four spacings of the lower half of the modes. The modes have Bose–Einstein statistics, and the structure is frozen at every temperature. Anharmonicity, the long free paths of sound waves, any electrons' heat and a film's interfaces are left out.", "known_error": "It usually reads low, and it failed its check on changes. For about 35 chalcogenide glasses and films at room temperature, it gave a median of about 0.75 of the measured value, and 0.6 to 1.15 for eight in ten. Most bulk selenides read about 0.7, as did Ge₂Sb₂Te₅, the best-measured film, while one laboratory's films and two Te-rich glasses mostly read high. It followed the changes among bulk Ge–Ga–Se glasses, but among like tellurides it did worse than assuming none. Other temperatures are unchecked, and many such glasses soften or crystallise below 600 K.", "at_300_k_w_per_m_k": 0.159, "along_x_y_and_z_at_300_k_w_per_m_k": [0.188, 0.151, 0.138], "by_temperature_w_per_m_k": {"100 K": 0.141, "150 K": 0.151, "200 K": 0.155, "250 K": 0.158, "300 K": 0.159, "400 K": 0.16, "500 K": 0.161, "600 K": 0.161}}, "dielectric_response": {"method": "Perturbation theory in r²SCAN+rVV10 by our DFT code, on one shifted k-point, with the ions' part from the harmonic modes at Γ. One soft mode can dominate that part in a cell.", "known_error": "These weren't checked against measurements, and defect levels in a quenched cell's gap can inflate them. In 99 chalcogenide cells the electronic constant was a median 6% above that of a method in VASP, and the static one 9%. In this cell, the program warned that the k-points may be too few for this response.", "electronic_dielectric_constant": 7.37, "static_dielectric_constant": 12.0, "mean_born_charges_e": {"Ge": 2.29, "S": -1.75, "Se": -1.42}}, "run_times": ["r²SCAN+rVV10 relaxation, perturbation theory with a field and Allen–Feldman sums in our DFT code (100 atoms): 1,032 s on 16 vCPUs (AMD EPYC)."]}